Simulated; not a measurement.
{"formula": "Mg3(TeO3)2Cl2", "space_group": "C2/m", "property": "electric field gradients and quadrupole couplings", "method": {"name": "r²SCAN+rVV10", "program": "dft", "known_error": "In our tests on 74 crystals, 83 quadrupole couplings of various elements lay typically 10% from the measured ones, and within 25% four times in five, though small ones can be far off."}, "notes": ["The gradients are for atoms at rest. Vzz is the tensor's principal value of largest size. A coupling is the size of eQVzz/h, for the isotope's tabulated quadrupole moment Q (Stone, IAEA, INDC(NDS)-0833, 2021). A site's number counts its element's sites in the structure's order.", "Spin–orbit coupling is left out, which can move the gradients at and beside Te. In our tests it moved some heavy elements' by next to nothing, and Bi's in Bi₂Se₃ by over half.", "The remaining notes are on the crystal's structure and ground state.", "The gap in r²SCAN+rVV10 is typically 20 to 30% too narrow, by our tests."], "values": {"sites": {"Mg1": {"Vzz_1e21_V_per_m2": 4.04, "asymmetry": 0.61, "isotope": "25Mg", "quadrupole_coupling_size_MHz": 19.5, "highest_NQR_line_MHz": 5.49}, "Mg2": {"Vzz_1e21_V_per_m2": -2.47, "asymmetry": 0.79, "isotope": "25Mg", "quadrupole_coupling_size_MHz": 11.9, "highest_NQR_line_MHz": 3.25}, "Te": {"Vzz_1e21_V_per_m2": -46.4, "asymmetry": 0.16}, "Cl": {"Vzz_1e21_V_per_m2": -1.85, "asymmetry": 0.51, "Vzz_axis": "along b", "isotope": "35Cl", "quadrupole_coupling_size_MHz": 3.66, "highest_NQR_line_MHz": 1.91}, "O1": {"Vzz_1e21_V_per_m2": 10.7, "asymmetry": 0.23, "isotope": "17O", "quadrupole_coupling_size_MHz": 6.63, "highest_NQR_line_MHz": 1.97}, "O2": {"Vzz_1e21_V_per_m2": 10.9, "asymmetry": 0.17, "isotope": "17O", "quadrupole_coupling_size_MHz": 6.76, "highest_NQR_line_MHz": 2.02}}}, "structure": {"cell": {"a": 9.443, "b": 6.505, "c": 7.734, "beta": 110.98}, "sites": [["Mg", "2a", 0, 0, 0], ["Mg", "4i", 0.4324, 0, 0.1503], ["Te", "4i", 0.1543, 0, 0.7245], ["Cl", "4i", 0.2683, 0, 0.3377], ["O", "4i", 0.3592, 0, 0.8679], ["O", "8j", 0.0837, 0.1947, 0.854]], "relaxed_in": "r²SCAN+rVV10", "starting_structure": "a calculated one, made by putting other elements into a structure from the Materials Project or the Crystallography Open Database and relaxing it with the learned potential PET-OMat"}, "ground_state": {"method": "r²SCAN+rVV10", "program": "dft", "energy_above_hull_meV_per_atom": 39, "magnetic_order": "none"}, "notes_on_the_results": {"notes": ["By Löwdin's projections, Cl's p orbital along the axis of Vzz holds 1.92 electrons, and the two across it 1.91 each on average. These counts move charge from anions to cations, so they compare only between sites with like neighbours, and to about 0.03 electron. In our tests an imbalance of under 0.2 electron followed the gradient poorly."]}, "run_times": {"this_property": ["r²SCAN+rVV10 single point with electric field gradients (13 atoms, 192 k-points): 5 s on 16 vCPUs (AMD EPYC).", "r²SCAN+rVV10 single point (13 atoms, 192 k-points): 10 s on 16 vCPUs (AMD EPYC).", "Together these used 4.0 vCPU-minutes."]}}